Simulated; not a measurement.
{"formula": "La5Se6", "space_group": "C2/m", "property": "orbital make-up of the electronic states", "method": {"name": "r²SCAN+rVV10, with Löwdin's projections of the states", "program": "our DFT code", "known_error": "In our tests on 61 crystals, our DFT code and VASP agreed within 0.05 eV on a centre and 1 point on a share nine times in ten, but another choice of orbitals often changes a share by 10 to 60% of itself, and typically moves a centre by 0.1 eV, or by 0.3 for an early metal's d and 0.7 for a metal's p."}, "notes": ["Our DFT code projects the states on free atoms' orbitals, made orthogonal by Löwdin's method, and our own script averages over energy, so counts and shares are approximate.", "A shell's centre is the mean energy of the middle 80% of its filled states, over all its element's atoms, and its marks are the means around their 10% and 90% points. Its count includes its share of the bonds, so a formally empty shell has one too.", "Energies are from the Fermi level, and states are counted down to −12 eV, or −17 for La 5d and Se 4p. A shell may have gaps between its marks, so its centre is a mean and needn't be a level. Weight in a distant band can pull a mark far out, and the centre too.", "Densities of states are of both spins, and are converged to about 5%, except beside narrow peaks and in dips. Those at the Fermi level are averaged over about 0.1 eV, so beside a steep edge they take in its tail.", "The rest of the states lies in shells that aren't named, such as most elements' outer s, or in no orbital, as between the atoms. Most metals' empty p shells aren't projected on, so their neighbours' counts and shares take in part of that weight.", "The d shell of La is wide enough to take in part of the neighbours' states, so its weight in the filled states and at the Fermi level can be too high.", "The f shell of La is empty in the free atom, so its count is mixed in from other states, and its weight in the filled states and at the Fermi level depends much on the projection.", "These states are calculated without spin–orbit coupling, which would split Se 4p."], "values": {"filled_shells": {"La 5d": {"electrons_per_atom": 2.0, "centre_eV": null, "lower_mark_eV": null, "upper_mark_eV": -0.3}, "La 4f": {"electrons_per_atom": 0.2, "centre_eV": -2.74, "lower_mark_eV": -4.3, "upper_mark_eV": -0.2}, "Se 4p": {"electrons_per_atom": 4.5, "centre_eV": -3.89, "lower_mark_eV": -4.8, "upper_mark_eV": -3.1}}, "states_at_the_fermi_level_per_eV_per_atom": 0.49, "mean_states_per_eV_per_atom_in_ranges_from_the_fermi_level": {"−1.5 to 0 eV": 0.18, "−0.3 to 0 eV": 0.44, "0 to 0.3 eV": 0.53, "0 to 1.5 eV": 1.14}, "shares_at_the_fermi_level_percent": {"La 5d": 75, "La 4f": 14, "Se 4p": 7, "the rest": 4}, "states_at_the_fermi_level_per_eV_per_atom_of_its_element": {"La 5d": 0.81, "La 4f": 0.15, "Se 4p": 0.064}}, "structure": {"cell": {"a": 7.44, "b": 12.847, "c": 7.406, "beta": 109.41}, "sites": [["La", "2a", 0, 0, 0], ["La", "4g", 0, 0.3366, 0], ["La", "4h", 0, 0.1662, 0.5], ["Se", "4i", 0.2503, 0, 0.7452], ["Se", "8j", 0.25, 0.1664, 0.2498]], "relaxed_in": "r²SCAN+rVV10", "starting_structure": "a calculated one from the Alexandria database"}, "ground_state": {"method": "r²SCAN+rVV10", "program": "our DFT code", "energy_above_hull_meV_per_atom": 38, "magnetic_order": "none"}, "notes_on_the_results": {"notes": ["Part of La 5d lies far down, among the s bands, which pull its lower mark down to −9.9 eV, and can pull its centre too, which comes out at −3.55 eV, so neither is given as a value.", "Within 1.5 eV of the Fermi level the density of states, per eV and atom and averaged over about 0.1 eV, is highest (5.59) at the upper end of that range. Unaveraged, it is under 0.002, as in a gap or a very light band, from about −2.77 to −1.07 eV."]}, "run_times": {"this_property": ["Our DFT code, r²SCAN+rVV10 single point with density of states (11 atoms, 180 k-points, 1,210-point k-mesh for the density of states): 75 s on 16 vCPUs (AMD EPYC)."]}}